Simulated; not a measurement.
{"formula": "PdPtZn4", "space_group": "C2/m", "property": "orbital make-up of the electronic states", "method": {"name": "r²SCAN, with Löwdin's projections of the states", "program": "our DFT code", "known_error": "In our tests on 61 crystals, our DFT code and VASP agreed within 0.05 eV on a centre and 1 point on a share nine times in ten, but another choice of orbitals often changes a share by 10 to 60% of itself, and typically moves a centre by 0.1 eV, or by 0.3 for an early metal's d and 0.7 for a metal's p."}, "notes": ["Our DFT code projects the states on free atoms' orbitals, made orthogonal by Löwdin's method, and our own script averages over energy, so counts and shares are approximate.", "A shell's centre is the mean energy of the middle 80% of its filled states, over all its element's atoms, and its marks are the means around their 10% and 90% points. Its count includes its share of the bonds, so a formally empty shell has one too.", "In our tests against measurement (in arXiv:1505.05245 and arXiv:2007.11150), r²SCAN put the d states of Zn and Cd 1.6 to 3.2 eV too high.", "Energies are from the Fermi level, and states are counted down to −12 eV, or −17 for Zn 3d. A shell may have gaps between its marks, so its centre is a mean and needn't be a level. Weight in a distant band can pull a mark far out, and the centre too.", "Densities of states are of both spins, and are converged to about 5%, except beside narrow peaks and in dips. Those at the Fermi level are averaged over about 0.1 eV, so beside a steep edge they take in its tail.", "These states are calculated without spin–orbit coupling, which would split Pt 5d."], "caution": "Some of these results are doubtful; see the notes after them.", "structure": {"cell": {"a": 8.603, "b": 3.695, "c": 5.598, "beta": 108.95}, "sites": [["Pd", "2a", 0, 0, 0], ["Pt", "2c", 0, 0, 0.5], ["Zn", "4i", 0.3341, 0, 0.6668], ["Zn", "4i", 0.3364, 0, 0.1683]], "relaxed_in": "r²SCAN", "starting_structure": "a calculated one from the Alexandria database"}, "values": {"filled_shells": {"Pd 4d": {"electrons_per_atom": 9.5, "centre_eV": -3.53, "lower_mark_eV": -5.8, "upper_mark_eV": -2.1}, "Pt 5d": {"electrons_per_atom": 9.3, "centre_eV": -3.65, "lower_mark_eV": -6.2, "upper_mark_eV": -2.0}, "Zn 3d": {"electrons_per_atom": 10.0, "centre_eV": -7.76, "lower_mark_eV": -8.3, "upper_mark_eV": -7.1}}, "states_at_the_fermi_level_per_eV_per_atom": 0.27, "mean_states_per_eV_per_atom_in_ranges_from_the_fermi_level": {"−1.5 to 0 eV": 0.27, "−0.3 to 0 eV": 0.26, "0 to 0.3 eV": 0.28, "0 to 1.5 eV": 0.29}, "shares_at_the_fermi_level_percent": {"Pt 5d": 11, "Pd 4d": 9, "Zn 3d": 2, "the rest": 78}, "states_at_the_fermi_level_per_eV_per_atom_of_its_element": {"Pd 4d": 0.15, "Pt 5d": 0.18, "Zn 3d": 0.007}}, "ground_state": {"method": "r²SCAN", "program": "our DFT code", "energy_above_hull_meV_per_atom": 46, "magnetic_order": "none"}, "notes_on_the_results": {"notes": ["Within 1.5 eV of the Fermi level the density of states, per eV and atom and averaged over about 0.1 eV, is highest (0.35) at +0.55 eV. Within 1.5 eV of the Fermi level it is lowest (0.24) at −0.75 eV.", "The rest of the states lies in shells that aren't named, such as most elements' outer s, or in no orbital, as between the atoms. At the Fermi level it is so large that the named shells are a poor description. Most metals' empty p shells aren't projected on, so their neighbours' counts and shares take in part of that weight."]}, "run_times": {"this_property": ["Our DFT code, r²SCAN single point with density of states (6 atoms, 847 k-points, 5,200-point k-mesh for the density of states): 34 s on 16 vCPUs (AMD EPYC)."]}}